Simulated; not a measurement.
{"material": "bilayer ThTe₂", "family": "van der Waals bilayers", "design": {"layer": "ThTe2"}, "joint": "bilayer ThTe₂", "method": "Two layers in vacuum, at 0 K, with their atoms and lattice relaxed in r²SCAN+rVV10 (PAW, 500 eV, and 700 eV for the lattice). They are also pressed up to 1.2 Å closer and relaxed again, and the lower minimum is kept. Stiffnesses are those between the layers' centres of mass, with each plane of atoms free to move as a whole, and that for shear is the mean of two directions. The parted layers keep the joint's lattice. Where a crystal has two unlike gaps that alternate, only one is calculated. Band gaps are found on a k-mesh, where any spin–orbit shift is r²SCAN's, and any shift to HSE06 is interpolated from a mesh that may be coarser. Energies and forces have no spin–orbit coupling or dipole correction. No other stacking, magnetic order or charge-density wave is sought.", "check_against_measurements": {"summary": "Against the shear modes of few-layer graphene, hBN and 18 stacks of chalcogenides, measured by Raman scattering or pump and probe, the mean shear stiffness was 38% off in a change between two of them, and it met the check's bar only without Bi₂Te₃ (Zhao et al., 2014), which had been set aside beforehand. It was too low in every case, and by 26 to 62% in the tellurides, among them MnBi₂Te₄ (Bartram et al., 2022), the only magnet or ternary, and one crystal's softer direction was threefold off (Froehlicher et al., 2017). Against breathing modes the normal stiffness was too low in 17 of 20 crystals, and most of its error is from Bi₂Te₃ and MnBi₂Te₄, whose measurements others contradict. The gap was 0.15 Å wider on average than 26 bulk crystals' (Crystallography Open Database), or 0.08 Å without the four whose outermost atoms are pnictogens. The work of separation missed its bar, and at 0.19 J/m² off in a change did no better than predicting none.", "properties": {"shear stiffness": {"bar": "met", "least_change_taken_as_resolved": "40%"}, "normal stiffness": {"bar": "missed, with an error in a change of 76% on all 20 crystals, against a bar of 28%, and 104% for predicting no change", "least_change_taken_as_resolved": "80%"}, "gap between the layers": {"bar": "missed, with an error in a change of 0.33 Å, against a bar of 0.15, and 0.64 for predicting no change", "least_change_taken_as_resolved": "0.35 Å"}}, "failed": {"work of separation": "an error in a change of 0.19 J/m², against a bar of 0.10 and 0.19 for predicting no change"}}, "start": "The layers began as they lie in a library's structure of the crystal, which a learned potential had relaxed. The library doesn't list that structure as measured. Their gap began at 3.85 Å. Once relaxed, they were pressed 1.2 Å closer and relaxed again, which led to the same energy, within 0.002 J/m².", "spins": "The calculation has no spin polarisation.", "k_mesh": [14, 14], "values": {"normal_stiffness_GPa_per_nm": 38.4, "breathing_mode_per_cm": 21.7, "breathing_mode_share_of_rigid_motion": 1.0, "shear_stiffness_GPa_per_nm": 8.9, "shear_modes_per_cm": [10.4, 10.4], "gap_between_outermost_nuclei_angstrom": 3.331, "nearest_atoms": "Te–Te", "nearest_distance_angstrom": 4.23, "work_of_separation_J_per_m2": 0.229, "rigid_pull_angstrom_and_J_per_m2": [[-0.3595, 0.0364], [-0.1795, 0.0077], [0.0005, 0.0], [0.1805, 0.0056], [0.3605, 0.0188], [0.5405, 0.0359], [0.7205, 0.0545], [0.9005, 0.073], [1.0805, 0.0904]], "one_layer_as_it_lies_in_the_joint": {"method": "HSE06 plus r²SCAN's spin–orbit shift", "band_gap_eV": 2.09}, "bilayer": {"method": "HSE06 plus r²SCAN's spin–orbit shift", "band_gap_eV": 2.04}}, "structure_before_relaxing": {"lattice_angstrom": [[4.5527, 0.0, 0.0], [-2.2763, 3.9427, 0.0], [0.0, 0.0, 25.92]], "symbols": ["Th", "Te", "Te", "Th", "Te", "Te"], "positions_angstrom": [[0.0, 0.0, 9.299], [2.276, 1.314, 7.562], [0.0, 2.628, 11.036], [0.0, 0.0, 16.621], [2.276, 1.314, 14.884], [0.0, 2.628, 18.358]], "layer": [0, 0, 0, 1, 1, 1]}, "structure": {"lattice_angstrom": [[4.5131, 0.0, 0.0], [-2.2566, 3.9085, 0.0], [0.0, 0.0, 25.92]], "symbols": ["Th", "Te", "Te", "Th", "Te", "Te"], "positions_angstrom": [[0.0, 0.0, 9.538], [2.257, 1.303, 7.788], [0.0, 2.606, 11.294], [0.0, 0.0, 16.381], [2.257, 1.303, 14.625], [0.0, 2.606, 18.132]], "layer": [0, 0, 0, 1, 1, 1]}, "run_times": ["r²SCAN+rVV10 relaxation of the lattice in the DFT code, 2 runs (6 atoms): 163 to 271 s each on 4 vCPUs (AMD EPYC).", "r²SCAN+rVV10 relaxation, 3 runs (3 to 6 atoms): 19 to 65 s each on 4 vCPUs (AMD EPYC).", "r²SCAN+rVV10 single points, 6 runs (6 atoms): 121 to 629 s each on 4 vCPUs (AMD EPYC).", "r²SCAN+rVV10 band edges, 4 runs (3 to 6 atoms): 6 to 14 s each on 16 vCPUs (AMD EPYC, Intel Xeon).", "r²SCAN spin–orbit band edges, 2 runs (3 to 6 atoms): 27 to 39 s each on 16 vCPUs (Intel Xeon).", "HSE06 band edges, 2 runs (3 to 6 atoms): 18 to 40 s each on 16 vCPUs (AMD EPYC)."]}